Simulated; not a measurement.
{"formula": "Rb2KHoF6", "space_group": "P2_1/c", "property": "lattice thermal conductivity", "of": {"temperature_K": 300}, "method": {"name": "the phonons' Boltzmann equation with three-phonon, four-phonon and isotope scattering, and wave-like tunnelling between branches, on forces from r²SCAN", "program": "Our DFT code, phono3py 4.13 and FourPhonon 1.3, with our own scripts for the force constants", "known_error": "In our tests near 300 K, some in PBEsol, crystals that were too anharmonic for this method or had imaginary modes came out at 0.3 to 4 times the measured value."}, "notes": ["The crystal is taken as perfectly ordered, and any mixing of its elements on one kind of site, as in a solid solution, would usually lower the conductivity, and greatly if their masses differ widely.", "An element's sites are numbered in the order in which the structure lists them.", "Wavevectors q are in the reciprocal axes of the conventional cell.", "Our tests of these vibrations against measurement had no crystal with a partly filled 4f shell in the core.", "The remaining notes are on the crystal's structure and ground state.", "Ho is calculated as trivalent, with its 4f electrons held in the core, so their moment and levels are left out. Its PAW file is pslibrary's, regenerated with an added f projector that was set by agreement with VASP.", "The gap in r²SCAN is usually too narrow, but the 4f levels that are left out, above all Pr's and Tb's, can really lie inside a wide gap, and make the real one narrower still."], "caution": "Some of these results are doubtful; see the notes after them.", "values": {"conductivity_W_per_m_K": null}, "structure": {"cell": {"a": 6.458, "b": 6.621, "c": 11.185, "beta": 124.97}, "sites": [["Rb", "4e", 0.2357, 0.0447, 0.7485], ["K", "2a", 0, 0, 0], ["Ho", "2d", 0.5, 0, 0.5], ["F", "4e", 0.1911, 0.1859, 0.4591], ["F", "4e", 0.2656, 0.7356, 0.4471], ["F", "4e", 0.3628, 0.0358, 0.2743]], "relaxed_in": "r²SCAN", "starting_structure": "a calculated one from the Open Quantum Materials Database"}, "ground_state": {"method": "r²SCAN", "program": "our DFT code", "energy_above_hull_meV_per_atom": 0, "magnetic_order_without_4f_moments": "none"}, "notes_on_the_results": {"notes": ["The conductivity isn't settled, since at 300 K the calculated widths of its phonons are on average 27.3% of their frequencies, counting none as over 100%, and we trust this perturbation theory only up to 8%. Without four-phonon scattering, whose calculated rates are unsure once they are so high, the mean width would be 11.7%. The fitted force constants give no imaginary phonon.", "The solution itself came to 0.47 W/(m K), as a mean over directions. That and the figures below may be far off, and count as no values. In our tests, crystals that were too anharmonic mostly came out at 0.4 to 0.9 times their measured conductivities, but CuI at 4 times. The force constants were fitted to the forces in 70 randomly displaced supercells, with Born charges found by perturbation theory in our DFT code with r²SCAN.", "By direction, the solution came to 0.47 W/(m K) along a, 0.45 along b and 0.48 along c.", "The heat capacity is 1.94 MJ/(m³ K). In displacements as large as classical thermal motion's, the cubic forces are 27% of the harmonic ones. The strongest bonds set that figure, which says little of a loosely held atom. Over all the modes, most of which carry little heat, the phonons' widths are on average 27.3% of their frequencies, and would be 11.7% without four-phonon scattering. Four-phonon collisions make 45% of the scattering of those that carry the heat.", "Half of the heat is carried by phonons below 26 cm⁻¹, and nine tenths below 166, in a spectrum that reaches 479 and whose widest gap runs from 242 to 370. Half is carried by free paths of over 4.0 nm, in modes that hold 0.36% of the heat capacity. Half is carried by phonons that are faster than 1.6 km/s, and half by those that live longer than 2.2 ps. These medians follow whichever modes still carry the heat, so more scattering can raise them.", "By frequency, in steps of 25 cm⁻¹ from zero, the shares of the heat are 48, 26, 5, 3, 2, 4, 4, 3 and 2%, with 4% above 225. By branch, counted from the lowest at each wavevector, the first 6 carry 19, 26, 25, 2, 1 and 1%, and the other 54 together 27%.", "These are the 8 modes with the largest shares of the heat on this mesh of 315 wavevectors, each with its number of equivalent wavevectors, its frequency, speed and lifetime, and their joint share: branch 3 at q = (0, 1/7, 0), ×2, 25 cm⁻¹, 3.2 km/s, 4.3 ps, 5.0%; branch 3 at q = (1/9, 0, 0), ×2, 25 cm⁻¹, 3.4 km/s, 3.5 ps, 3.9%; branch 3 at q = (0, 0, 1/5), ×2, 26 cm⁻¹, 3.4 km/s, 3.3 ps, 3.8%; branch 3 at q = (0, 1/7, 1/5), ×4, 35 cm⁻¹, 3.0 km/s, 2.2 ps, 3.6%; branch 2 at q = (0, 0, 1/5), ×2, 13 cm⁻¹, 1.8 km/s, 10 ps, 3.2%; branch 2 at q = (1/9, 0, −1/5), ×2, 14 cm⁻¹, 2.0 km/s, 8.4 ps, 3.0%; branch 2 at q = (0, 1/7, 0), ×2, 14 cm⁻¹, 1.9 km/s, 7.2 ps, 2.9%; branch 3 at q = (1/9, 0, −1/5), ×2, 22 cm⁻¹, 3.2 km/s, 3.0 ps, 2.8%. The modes nearest Γ also stand for the longer waves that the mesh misses, so their shares, and those of the lowest frequencies, depend on the mesh. The four-phonon rates are sampled at random, so the lifetime and share of a mode that is scattered mostly that way can be far off.", "It would be 29% higher without four-phonon scattering, the same with one isotope of each element, and the same by relaxation times, which treat every collision as resisting the flow. Tunnelling between modes gives 74% of it, or 0.35 W/(m K), which is left out of the shares of the heat above. Our own correction for the longest sound waves, which phono3py's mesh samples poorly, gives 5% of the conductivity. In grains of 100 nm, whose walls scatter every phonon, it is 0.46 W/(m K), or 98% as much. That includes 0.35 W/(m K) of tunnelling, which was calculated again with the walls' scattering added to the modes' widths. Of the heat in those grains, tunnelling aside, half is carried below 26 cm⁻¹ and nine tenths below 170, and the lowest three branches carry 68%. With tunnelling, the conductivity within such a grain is 0.46 W/(m K) along a, 0.44 along b and 0.47 along c. Tunnelling isn't calculated again for the mean values without four-phonon scattering and with one isotope of each element, but is held at 0.35 W/(m K).", "By the fitted force constants, the lowest optical mode at Γ is 36 cm⁻¹, with 35% of its kinetic energy on Rb, 35% on Ho and 27% on F (15% on F1); and the lowest mode of the waves that double the cell, at q = (1/2, 0, 0), is 22 cm⁻¹, with 61% of its kinetic energy on F (25% on F3 and 23% on F2) and 31% on Rb. Under 40 cm⁻¹ the fit can be off by tens of cm⁻¹, and can hide a weak instability. A mode can be low because its atoms are heavy, so these shares needn't show which atom is held most loosely.", "At 300 K its phonons are strongly damped. Heat then also shifts their frequencies, which is left out, and can change the value by a third or more. The 4f levels of Ho, which scatter phonons and hold heat in a real crystal, are left out.", "A separate calculation of its harmonic spectrum, by frozen waves, found no imaginary mode at its own wavevectors."]}, "run_times": {"this_property": ["Drawing of randomly displaced supercells: 1 s on 4 vCPUs (AMD EPYC).", "Our DFT code, r²SCAN single point, 74 runs: from 8 s (80 atoms, 2 k-points) to 28 s (100 atoms, 6 k-points) on 16 vCPUs (AMD EPYC), summing to 18 min.", "Our DFT code, r²SCAN DFPT permittivity and Born charges with their ground state (20 atoms, 24 k-points): 85 s on 16 vCPUs (AMD EPYC).", "phono3py and FourPhonon, phonon Boltzmann transport with three-phonon scattering and randomly sampled four-phonon processes, after a fit of force constants to given forces (20 atoms, 315 three-phonon q-points): 5.1 min on 16 vCPUs (AMD EPYC).", "Together these used 6.5 vCPU-hours."]}}